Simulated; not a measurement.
{"formula": "Rb3YCl6", "space_group": "C2/c", "property": "spin–orbit splittings at the band edges", "method": {"name": "r²SCAN with spin–orbit coupling", "program": "dft", "known_error": "In our tests on 11 semiconductors with no atom heavier than tellurium, r²SCAN's split-off energies were typically 5% under the measured ones (in Carrier and Wei, arXiv:cond-mat/0403409), while its gaps are usually too narrow, and its spin splittings have had only one test against measurement (Sakano et al., arXiv:1205.3005)."}, "notes": ["The bands, and so the gap, were made self-consistent with spin–orbit coupling, with no atom moved.", "The crystal has an inversion, which with time reversal keeps every level twofold, so no band's spins are split.", "The remaining notes are on the crystal's structure and ground state.", "The gap of a halide in r²SCAN+rVV10 is typically 25 to 35% too narrow, by our tests."], "caution": "The crystal's structure or ground state is in some doubt; see the notes after the results.", "values": {"r²SCAN_gap_without_the_coupling_eV": 5.53, "r²SCAN_gap_with_the_coupling_eV": 5.52, "valence_top_at": "Γ", "conduction_bottom_at": "Γ", "valence_spin_splitting_meV": 0, "valence_spin_splitting_coefficient_α_eV_Å": 0, "conduction_spin_splitting_meV": 0, "conduction_spin_splitting_coefficient_α_eV_Å": 0}, "structure": {"cell": {"a": 25.688, "b": 7.802, "c": 12.539, "beta": 99.15}, "sites": [["Rb", "8f", 0.0494, 0.2198, 0.9264], ["Rb", "8f", 0.1554, 0.1833, 0.6451], ["Rb", "8f", 0.1608, 0.3204, 0.2991], ["Y", "4c", 0.25, 0.25, 0], ["Y", "4e", 0, 0.2969, 0.25], ["Cl", "8f", 0.0567, 0.271, 0.4409], ["Cl", "8f", 0.0607, 0.0616, 0.1802], ["Cl", "8f", 0.0608, 0.4503, 0.7031], ["Cl", "8f", 0.1724, 0.0412, 0.9199], ["Cl", "8f", 0.1737, 0.4583, 0.0324], ["Cl", "8f", 0.2497, 0.112, 0.1927]], "relaxed_in": "r²SCAN+rVV10", "starting_structure": "a calculated one from the Materials Project"}, "ground_state": {"method": "r²SCAN+rVV10", "program": "dft", "energy_above_hull_meV_per_atom": 0, "magnetic_order": "none"}, "notes_on_the_results": {"notes": ["Without the coupling, neither edge is a threefold level that lies clear of the other bands, so no split-off energy is given.", "The remaining notes are on the crystal's structure and ground state.", "Learned potentials relaxed some other structures of this formula and put them higher, and DFT didn't calculate them, so one may still be lower."]}, "run_times": {"this_property": ["r²SCAN single point (40 atoms, 9 k-points): 27 s on 4 vCPUs (AMD EPYC).", "r²SCAN single point (40 atoms, 36 k-points): 18 s on 16 vCPUs (AMD EPYC).", "r²SCAN single point with band energies, 2 runs (40 atoms, 9 k-points): 13 s (bands at 5 k-points) and 22 s (bands at 19 k-points) on 16 vCPUs (AMD EPYC).", "r²SCAN+SOC single point with band energies (40 atoms, 9 k-points, with a search for the band edges over many further k-points): 39 s on 16 vCPUs (AMD EPYC).", "Together these used 26 vCPU-minutes."]}}